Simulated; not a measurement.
{"formula": "Rh2Ir3", "space_group": "I4/mmm", "property": "orbital make-up of the electronic states", "method": {"name": "r²SCAN, with Löwdin's projections of the states", "program": "our DFT code", "known_error": "In our tests on 61 crystals, our DFT code and VASP agreed within 0.05 eV on a centre and 1 point on a share nine times in ten, but another choice of orbitals often changes a share by 10 to 60% of itself, and typically moves a centre by 0.1 eV, or by 0.3 for an early metal's d and 0.7 for a metal's p."}, "notes": ["Our DFT code projects the states on free atoms' orbitals, made orthogonal by Löwdin's method, and our own script averages over energy, so counts and shares are approximate.", "A shell's centre is the mean energy of the middle 80% of its filled states, over all its element's atoms, and its marks are the means around their 10% and 90% points. Its count includes its share of the bonds, so a formally empty shell has one too.", "Energies are from the Fermi level, and states are counted down to −12 eV. A shell may have gaps between its marks, so its centre is a mean and needn't be a level. Weight in a distant band can pull a mark far out, and the centre too.", "Densities of states are of both spins, and are converged to about 5%, except beside narrow peaks and in dips. Those at the Fermi level are averaged over about 0.1 eV, so beside a steep edge they take in its tail.", "The rest of the states lies in shells that aren't named, such as most elements' outer s, or in no orbital, as between the atoms. Most metals' empty p shells aren't projected on, so their neighbours' counts and shares take in part of that weight.", "These states are calculated without spin–orbit coupling, which would split Ir 5d."], "structure": {"cell": {"a": 2.704, "c": 19.151}, "sites": [["Rh", "4e", 0, 0, 0.4005], ["Ir", "2a", 0, 0, 0], ["Ir", "4e", 0, 0, 0.2007]], "relaxed_in": "r²SCAN", "starting_structure": "a calculated one from the Alexandria database"}, "values": {"filled_shells": {"Rh 4d": {"electrons_per_atom": 8.1, "centre_eV": -3.36, "lower_mark_eV": -6.1, "upper_mark_eV": -0.9}, "Ir 5d": {"electrons_per_atom": 7.8, "centre_eV": -3.85, "lower_mark_eV": -6.7, "upper_mark_eV": -0.9}}, "states_at_the_fermi_level_per_eV_per_atom": 1.09, "mean_states_per_eV_per_atom_in_ranges_from_the_fermi_level": {"−1.5 to 0 eV": 1.0, "−0.3 to 0 eV": 0.96, "0 to 0.3 eV": 1.13, "0 to 1.5 eV": 1.08}, "shares_at_the_fermi_level_percent": {"Ir 5d": 57, "Rh 4d": 39, "the rest": 4}, "states_at_the_fermi_level_per_eV_per_atom_of_its_element": {"Rh 4d": 1.05, "Ir 5d": 1.04}}, "ground_state": {"method": "r²SCAN", "program": "our DFT code", "energy_above_hull_meV_per_atom": 11, "magnetic_order": "none"}, "notes_on_the_results": {"notes": ["Within 1.5 eV of the Fermi level the density of states, per eV and atom and averaged over about 0.1 eV, is highest (1.52) at +0.70 eV. Within 1.5 eV of the Fermi level it is lowest (0.34) at the upper end of that range."]}, "run_times": {"this_property": ["Our DFT code, r²SCAN single point with density of states (5 atoms, 13×13×13 k-mesh, 24×24×24 k-mesh for the density of states): 18 s on 16 vCPUs (AMD EPYC)."]}}